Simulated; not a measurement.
{"formula": "BeZnGe2As4", "space_group": "I-4", "property": "point defect", "of": {"defect": "Be on Ge's site", "site": ["Ge", "2b", 0, 0, 0.5]}, "method": {"name": "r²SCAN supercell at one k-point, searched from several starting structures in PBEsol, corrected for its size, and set against HSE06's band edges", "program": "VASP 6.6.1, with our DFT code for the band edges and the permittivity, and pydefect 0.10.1 for the correction"}, "notes": ["Charges from 0 to −2 were calculated, in a supercell of 48 atoms whose images lie 10.3 Å apart. There, at one mean-value k-point, away from Γ, VASP relaxed nine defect structures with PBEsol, and then, with r²SCAN, the best at each charge that the defect held. A relaxation stops, often at its first step in the second functional, once it is predicted to gain under 4 meV more in the first or 8 meV in the second, and that gain is counted. One that runs out of steps may have up to 50 meV left. The size correction (after Kumagai and Oba) uses a static permittivity of 13.4 to 13.7 by axis. Of two sites it is on the one that is lowest at a charge of −2, by 0.06 eV in PBEsol. Its other charges were started only there, and on another site its levels may differ.", "Only the nearest neighbours are listed, so longer bonds may be left out."], "values": {"host_band_gap_eV": 1.3, "stable_charges": [0, -1, -2], "further_charges_may_be_stable": true, "transition_levels": [{"charges": "0/-1", "above_valence_band_eV": 0.03, "below_conduction_band_eV": 1.28, "kind": "shallow acceptor"}, {"charges": "-1/-2", "above_valence_band_eV": 0.1, "below_conduction_band_eV": 1.2, "kind": "shallow acceptor"}], "formation_energy_with_fermi_level_at_valence_band_top_eV": {"0": 1.28, "-1": 1.31, "-2": 1.41}, "formation_energy_with_fermi_level_in_mid_gap_eV": 0.11, "growth_for_these_energies": {"favours_the_defect": "most", "chemical_potentials_from_elements_at_0_K_eV": {"Be": -0.28, "Ge": -0.24}, "in_equilibrium_with": ["the phases into which the crystal would decompose, in its place", "solid BeGeAs₂ from the Materials Project", "solid ZnGeAs₂ from the Materials Project", "solid Zn₃As₂ from the Materials Project", "solid ZnAs₂ from the Materials Project"]}, "opposite_growth": {"chemical_potentials_from_elements_at_0_K_eV": {"Be": -0.73, "Ge": 0.0}, "in_equilibrium_with": ["the phases into which the crystal would decompose, in its place", "solid BeGeAs₂ from the Materials Project", "solid GeAs from the Materials Project"], "adds_to_formation_energy_eV": 0.7}}, "structure": {"cell": {"a": 5.53, "c": 11.049}, "sites": [["Be", "2a", 0, 0, 0], ["Zn", "2c", 0, 0.5, 0.25], ["Ge", "2b", 0, 0, 0.5], ["Ge", "2d", 0, 0.5, 0.75], ["As", "8g", 0.2363, 0.2369, 0.12]], "relaxed_in": "r²SCAN", "starting_structure": "a calculated one from the Open Quantum Materials Database"}, "ground_state": {"method": "r²SCAN", "program": "our DFT code", "energy_above_hull_meV_per_atom": 9, "magnetic_order": "none"}, "notes_on_the_results": {"notes": ["Aligned by the mean electrostatic potential, HSE06's valence-band top lies 0.19 eV below r²SCAN's, and its conduction-band bottom 0.20 eV above r²SCAN's, whose gap is 0.91 eV with the supercell's settings. Unless it is said below, a deep level stays put while those edges move, so its depth changes by that edge's shift.", "The level (0/−1) is shallow: no deeper state of its hole was found by a search that began in PBEsol, and a hydrogen-like model with a calculated band mass of 0.35 free-electron masses binds it by roughly 0.026 eV. The level (−1/−2) is shallow: no deeper state of its hole was found by a search that began in PBEsol, and a hydrogen-like model with a calculated band mass of 0.35 free-electron masses binds it by roughly 0.1 eV.", "At a charge of −2, it has 4 As at 2.28 Å, where Ge had 4 As at 2.45 Å.", "These energies put the crystal 9 meV per atom above its competing phases of other formulas, which is within the functional's error, so it is taken as level with them, which narrows the chemical potentials' range or fixes them.", "No run was made at a positive charge, since the search stops where PBEsol shows no level of the defect's own for more holes, so such a state isn't ruled out.", "With the Fermi level less than 0.60 eV below the conduction-band bottom its energy is below zero, so it would form until it had pushed the Fermi level back.", "The remaining notes are on the crystal's structure and ground state.", "At its size, the gap in r²SCAN is typically 20 to 40% too narrow, by our tests, and can be under half the real one."], "on_the_method": {"known_error": "This sort of defect wasn't checked systematically, but donors' levels deeper than 0.1 eV were 0.4 eV from measured ones on average, and anion vacancies' 0.6 eV; formation energies were 0.5 eV off for Schottky and Frenkel pairs, nearly all in halides, and a like calculation of neutral oxygen vacancies was 0.8 eV off."}}, "run_times": {"this_property": ["Our DFT code, r²SCAN single point (8 atoms, 4×4×4 k-mesh): 8 s on 4 vCPUs (AMD EPYC).", "Our DFT code, HSE06 single point with band energies (8 atoms, 5×5×5 k-mesh, bands at 3 k-points): 98 s on 16 vCPUs (AMD EPYC).", "Our DFT code, r²SCAN single point with band energies (8 atoms, 128 k-points, bands at 4 k-points): 11 s on 4 vCPUs (AMD EPYC).", "Our DFT code, r²SCAN DFPT Γ-point phonons, permittivity and Born charges with their ground state (8 atoms, 128 k-points, 432-point k-mesh for the density and further k-points of its own for the field's response): 2.1 min on 16 vCPUs (AMD EPYC).", "pydefect, finite-size charge corrections, 7 runs: 2 to 3 s each on 4 vCPUs (AMD EPYC), summing to 17 s.", "Its runs, timed or not, include those on the perfect crystal, and any on an element, but not those behind its hull of competing phases."]}}